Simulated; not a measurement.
{"formula": "VRh6Al", "space_group": "P4/mmm", "property": "Bader charges", "method": {"name": "r²SCAN, with Bader's analysis of the density", "program": "our DFT code", "known_error": "In our tests on over 100 crystals, our DFT code's and VASP's mean charges of an element differed by 0.01 e in the median, and by about 0.3 e at most, in perchlorates, where our DFT code's match a calculation with all the electrons."}, "notes": ["A Bader charge is not an oxidation state: in a salt it's usually smaller, and in an alloy it also counts how the atoms share the space.", "Our own script averages the atoms' charges, and gives any maximum of the density on a bond between two like atoms of a non-metal or metalloid to those atoms.", "Electrons between the atoms, as in an electride, count as an atom's unless the density has a maximum there."], "structure": {"cell": {"a": 5.358, "c": 3.771}, "sites": [["V", "1a", 0, 0, 0], ["Rh", "2f", 0, 0.5, 0], ["Rh", "4k", 0.2472, 0.2472, 0.5], ["Al", "1c", 0.5, 0.5, 0]], "relaxed_in": "r²SCAN", "starting_structure": "a calculated one from the Alexandria database"}, "values": {"mean_charges_e": {"V": 1.31, "Rh": -0.55, "Al": 2.01}, "mean_basin_volumes_Å3": {"V": 9.1, "Rh": 15.6, "Al": 5.5}}, "ground_state": {"method": "r²SCAN", "program": "our DFT code", "energy_above_hull_meV_per_atom": 30, "magnetic_order": "none"}, "run_times": {"this_property": ["Our DFT code, r²SCAN single point with Bader charges (8 atoms, 784 k-points): 20 s on 4 vCPUs (AMD EPYC)."]}}